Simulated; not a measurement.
{"formula": "LiTl2CdCl5", "space_group": "Cmc2_1", "property": "Bader charges", "method": {"name": "r²SCAN+rVV10, with Bader's analysis of the density", "program": "our DFT code", "known_error": "In our tests on over 100 crystals, our DFT code's and VASP's mean charges of an element differed by 0.01 e in the median, and by about 0.3 e at most, in perchlorates, where our DFT code's match a calculation with all the electrons."}, "notes": ["Sites are numbered by element in the order of the structure's list, and are given only where an element's atoms differ by 0.05 e or more.", "A Bader charge is not an oxidation state: in a salt it's usually smaller, and in an alloy it also counts how the atoms share the space.", "Our own script averages the atoms' charges, and gives any maximum of the density on a bond between two like atoms of a non-metal or metalloid to those atoms.", "The values leave out spin–orbit coupling.", "The remaining notes are on the crystal's structure and ground state.", "Without spin–orbit coupling, the gap in r²SCAN+rVV10 of a halide of Tl or Pb is typically about 10% too narrow."], "values": {"mean_charges_e": {"Li": 0.9, "Tl": 0.75, "Cd": 1.21, "Cl": -0.72}, "charges_of_unlike_sites_e": {"Cl1": -0.76, "Cl2": -0.68, "Cl3": -0.72, "Cl4": -0.67, "Cl5": -0.79}, "mean_basin_volumes_Å3": {"Li": 3.6, "Tl": 29.7, "Cd": 16.1, "Cl": 30.8}}, "structure": {"cell": {"a": 4.001, "b": 17.918, "c": 13.003}, "sites": [["Li", "4a", 0, 0.0563, 0], ["Tl", "4a", 0, 0.3694, 0.1357], ["Tl", "4a", 0, 0.3956, 0.7636], ["Cd", "4a", 0, 0.2921, 0.4271], ["Cl", "4a", 0, 0.0028, 0.6563], ["Cl", "4a", 0, 0.1492, 0.4457], ["Cl", "4a", 0, 0.187, 0.0633], ["Cl", "4a", 0, 0.2164, 0.7938], ["Cl", "4a", 0, 0.44, 0.4048]], "relaxed_in": "r²SCAN+rVV10", "starting_structure": "a calculated one from the Alexandria database"}, "ground_state": {"method": "r²SCAN+rVV10", "program": "our DFT code", "energy_above_hull_meV_per_atom": 21, "magnetic_order": "none"}, "run_times": {"this_property": ["Our DFT code, r²SCAN+rVV10 single point with Bader charges (18 atoms, 120 k-points): 23 s on 16 vCPUs (Intel Xeon)."]}}